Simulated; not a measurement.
{"formula": "ScTi2Mn9", "space_group": "R-3m", "property": "magnetic moments under pressure", "method": {"name": "r²SCAN, from cells of slightly less and more volume with the shape and atoms relaxed, at 0 K", "program": "dft", "known_error": "In our tests of r²SCAN on three strongly magnetic metals, the net moment's fall with pressure was within 12% of the measured one in two of them, but three times too small in YFe₂, and in 29 crystals whose d ln m/d ln V was 1 or more, another meta-GGA found no magnetic order in half, and typically differed by a factor of two in the rest."}, "notes": ["r²SCAN can give V, Cr or Mn moments that are too large, or that the real metal lacks, and may then make it far too soft. In one test, on ten metals in which a third or more of the atoms were of those elements and had at least 1 μB, three bulk moduli were 24 to 43% below the measured ones, and the rest within 18%.", "The remaining notes are on the crystal's structure and ground state.", "r²SCAN can give a metal moments that are too large, or that the real one lacks, and can choose the wrong order.", "r²SCAN's large moments on Mn made several metals' volumes over 5% too large in our tests."], "caution": "The crystal's structure or ground state is in some doubt; see the notes after the results.", "structure": {"cell": {"a": 5.146, "c": 23.602}, "sites": [["Sc", "3a", 0, 0, 0], ["Ti", "6c", 0, 0, 0.1443], ["Mn", "3b", 0, 0, 0.5], ["Mn", "6c", 0, 0, 0.3336], ["Mn", "18h", 0.1643, 0.8357, 0.2452]], "relaxed_in": "r²SCAN", "starting_structure": "a calculated one from the Alexandria database"}, "values": {"log_moment_slope_with_log_volume": 1.35, "hydrostatic_bulk_modulus_GPa": 69.3}, "ground_state": {"method": "r²SCAN", "program": "dft", "energy_above_hull_meV_per_atom": 83, "magnetic_order": "ferrimagnetic", "kind_of_order_is_decided_in_this_method": false}, "notes_on_the_results": {"notes": ["With 2% less and more volume (steps of 0.02 in ln V), and the shape and atoms relaxed, in the same magnetic order, the pressure changes by +1.42 and −1.35 GPa, which is a bulk modulus of 69.3 GPa. Each 1% of volume changes a by 0.32% and c by 0.36%.", "The integral of the spin density's size, which is 2.74 μB per atom, changes by −2.81% when squeezed and by +2.61% when stretched, so d ln m/d ln V is 1.35. The net moment changes by −0.047 and +0.021 μB per formula unit.", "The remaining notes are on the crystal's structure and ground state.", "The magnetic order is undecided, since the lowest states are too close to rank with confidence."]}, "run_times": {"this_property": ["r²SCAN relaxation in a fixed cell, 5 runs (12 atoms, 500 k-points, spin-polarised): from 30 s (1 step) to 52 s (4 steps) on 16 vCPUs (Intel Xeon), summing to 3.4 min."]}}